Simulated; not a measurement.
{"formula": "Ni2GeO4", "space_group": "Fd-3m", "property": "shifts of the vibrations at Γ with pressure", "method": {"name": "harmonic modes at Γ, from force constants by displacements in r²SCAN+U, in cells with 2% less and more volume, with the shape and atoms relaxed, in the same magnetic order", "program": "The DFT code, with our own scripts for the modes and their slopes", "known_error": "We haven't tested a magnet's slopes against measurement, but in 14 insulators without moments, half of 62 measured slopes, all under 10 cm⁻¹ per GPa, were met within 0.4."}, "notes": ["A Grüneisen parameter is −d ln ν/d ln V, and a slope is that times the frequency over the bulk modulus, both at zero pressure and 0 K.", "In our tests, two codes' Grüneisen parameters differed by up to 0.15 for lines above 170 cm⁻¹, and mostly by up to 0.4 for those from 90 to 150, and none under 90 was compared. For a line near 90 cm⁻¹ that pressure softens fast, they were −5.9 and −4.4.", "Polar modes are taken at their transverse frequencies.", "The magnetic order lowers the symmetry, and so splits some lines. Their means are given.", "The remaining notes are on the crystal's structure and ground state.", "In our tests on oxides of divalent Mn or Ni, the gap in r²SCAN with a U was mostly too narrow, by up to 1.8 eV.", "r²SCAN+U can choose the wrong magnetic order, or give one to a crystal that really has none."], "caution": "The crystal's structure or ground state is in some doubt; see the notes after the results.", "structure": {"origin_choice": 2, "cell": {"a": 8.239}, "sites": [["Ni", "16c", 0, 0, 0], ["Ge", "8b", 0.375, 0.375, 0.375], ["O", "32e", 0.2503, 0.2503, 0.2503]], "relaxed_in": "r²SCAN+U (U = 2.4 eV on Ni)", "starting_structure": "a calculated one from the Materials Project"}, "values": {"highest_mode_slope_cm-1_per_GPa": 4.9, "highest_mode_gruneisen_parameter": 1.35, "least_gruneisen_parameter_of_modes_from_50_cm-1": 0.14, "modes": [{"frequency_cm-1": 168, "symmetry": "T2u", "allowed_in": "neither Raman nor infrared", "gruneisen_parameter": 1.1, "slope_cm-1_per_GPa": 0.9, "kinetic_energy_and_motion": "Ni 91%"}, {"frequency_cm-1": 194, "symmetry": "T1u", "allowed_in": "infrared", "gruneisen_parameter": 0.14, "slope_cm-1_per_GPa": 0.1, "kinetic_energy_and_motion": "Ni 64%, Ge 23%"}, {"frequency_cm-1": 209, "symmetry": "T2g", "allowed_in": "Raman", "gruneisen_parameter": 1.17, "slope_cm-1_per_GPa": 1.2, "kinetic_energy_and_motion": "Ge 76%, O 24%; shifts GeO₄ groups"}, {"frequency_cm-1": 232, "symmetry": "Eu", "allowed_in": "neither Raman nor infrared", "gruneisen_parameter": 1.65, "slope_cm-1_per_GPa": 1.9, "kinetic_energy_and_motion": "Ni 98%"}, {"frequency_cm-1": 326, "symmetry": "T1u", "allowed_in": "infrared", "gruneisen_parameter": 1.61, "slope_cm-1_per_GPa": 2.5, "kinetic_energy_and_motion": "Ni 65%, Ge 23%"}, {"frequency_cm-1": 331, "symmetry": "A2u", "allowed_in": "neither Raman nor infrared", "gruneisen_parameter": 1.16, "slope_cm-1_per_GPa": 1.9, "kinetic_energy_and_motion": "Ni 99%"}, {"frequency_cm-1": 331, "symmetry": "T1g", "allowed_in": "neither Raman nor infrared", "gruneisen_parameter": 1.34, "slope_cm-1_per_GPa": 2.1, "kinetic_energy_and_motion": "O 100%; turns GeO₄ groups"}, {"frequency_cm-1": 344, "symmetry": "Eg", "allowed_in": "Raman", "gruneisen_parameter": 1.28, "slope_cm-1_per_GPa": 2.1, "kinetic_energy_and_motion": "O 100%; bends GeO₄ groups"}, {"frequency_cm-1": 412, "symmetry": "T2u", "allowed_in": "neither Raman nor infrared", "gruneisen_parameter": 1.55, "slope_cm-1_per_GPa": 3.1, "kinetic_energy_and_motion": "O 91%; turns GeO₄ groups"}, {"frequency_cm-1": 422, "symmetry": "T1u", "allowed_in": "infrared", "gruneisen_parameter": 1.31, "slope_cm-1_per_GPa": 2.6, "kinetic_energy_and_motion": "O 65%, Ni 24%; bends GeO₄ groups"}, {"frequency_cm-1": 491, "symmetry": "Eu", "allowed_in": "neither Raman nor infrared", "gruneisen_parameter": 1.18, "slope_cm-1_per_GPa": 2.8, "kinetic_energy_and_motion": "O 98%; bends GeO₄ groups"}, {"frequency_cm-1": 505, "symmetry": "T2g", "allowed_in": "Raman", "gruneisen_parameter": 0.97, "slope_cm-1_per_GPa": 2.4, "kinetic_energy_and_motion": "O 90%; bends GeO₄ groups"}, {"frequency_cm-1": 656, "symmetry": "T1u", "allowed_in": "infrared", "gruneisen_parameter": 1.8, "slope_cm-1_per_GPa": 5.7, "kinetic_energy_and_motion": "O 85%; stretches Ge–O antisymmetrically"}, {"frequency_cm-1": 664, "symmetry": "T2g", "allowed_in": "Raman", "gruneisen_parameter": 1.72, "slope_cm-1_per_GPa": 5.5, "kinetic_energy_and_motion": "O 86%; stretches Ge–O antisymmetrically"}, {"frequency_cm-1": 729, "symmetry": "A2u", "allowed_in": "neither Raman nor infrared", "gruneisen_parameter": 1.47, "slope_cm-1_per_GPa": 5.1, "kinetic_energy_and_motion": "O 99%; stretches Ge–O symmetrically"}, {"frequency_cm-1": 755, "symmetry": "A1g", "allowed_in": "Raman", "gruneisen_parameter": 1.35, "slope_cm-1_per_GPa": 4.9, "kinetic_energy_and_motion": "O 100%; stretches Ge–O symmetrically"}], "bulk_modulus_GPa": 208}, "measured": ["Measured: bulk modulus 203 GPa."], "ground_state": {"method": "r²SCAN+U", "program": "dft", "energy_above_hull_meV_per_atom": 0, "magnetic_order": "antiferromagnetic"}, "notes_on_the_results": {"notes": ["A separate calculation of its harmonic spectrum, by frozen waves, found no imaginary mode at its own wavevectors.", "The remaining notes are on the crystal's structure and ground state.", "Learned potentials relaxed some other structures of this formula and put them higher, and DFT didn't calculate them, so one may still be lower."]}, "run_times": {"this_property": ["r²SCAN+U relaxation in a fixed cell, 5 runs (28 atoms, 150 k-points, spin-polarised): from 64 s (2 steps) to 6.8 min (4 steps) on 16 vCPUs, summing to 12 min.", "r²SCAN+U finite-difference Γ-point phonons with their ground state, 3 runs (28 atoms, 64 k-points, spin-polarised): 13 to 30 min each on 16 vCPUs, summing to 74 min.", "Together these used 23 vCPU-hours."]}}